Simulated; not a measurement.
{"material": "amorphous Al₆₅Si₁₉La₁₆ oxide", "nominal_atomic_percent": {"Al": 25.05, "La": 6.17, "O": 61.46, "Si": 7.32}, "how_its_cells_were_made": "The learned potential PET-MAD-S 1.6 cooled 6 melts of about 97 atoms (starting temperature 3100 to 4000 K) at 69 to 88 K/ps, with its pressure corrected to DFT's, to 45% of their starting temperature, and then to 300 K in a few ps. VASP, in r²SCAN+rVV10 without spin, then relaxed each glass's atoms and volume at 0 K. Springs kept the hot anions from pairing. So fast a quench leaves more disorder than a real glass has, and the composition may really crystallise or unmix.", "cell": "Number 5 of 6. One cell's values scatter about the glass's.", "atoms_in_the_cell": {"Al": 26, "La": 6, "O": 62, "Si": 7}, "structure": {"method": "A learned potential's quench, last relaxed in r²SCAN+rVV10 by our DFT code.", "cubic_cell_side_angstrom": 10.694, "positions_angstrom": {"Al": [[10.31, 1.45, 7.11], [4.12, 6.16, 7.2], [5.96, 2.38, 3.21], [8.0, 2.93, 7.81], [2.62, 9.28, 0.16], [10.46, 7.09, 4.73], [4.36, 4.58, 2.22], [10.67, 3.18, 1.7], [0.52, 3.77, 4.87], [5.47, 3.56, 6.04], [7.35, 6.06, 6.62], [0.23, 10.53, 9.15], [2.07, 0.54, 6.77], [2.59, 8.69, 8.25], [0.36, 3.81, 8.09], [0.72, 7.85, 2.18], [5.77, 1.59, 8.79], [6.2, 7.92, 1.51], [9.24, 7.02, 1.32], [8.66, 1.63, 10.48], [2.28, 5.78, 4.4], [9.15, 5.93, 8.64], [8.7, 9.04, 7.81], [8.81, 9.59, 0.39], [10.62, 10.1, 4.77], [8.08, 4.68, 0.46]], "La": [[7.74, 8.54, 4.23], [5.88, 8.27, 8.98], [3.75, 8.28, 4.11], [8.13, 4.71, 3.81], [1.74, 5.92, 10.42], [2.88, 2.31, 0.1]], "O": [[5.99, 4.01, 2.59], [7.69, 0.39, 0.81], [10.3, 3.58, 3.4], [9.05, 3.14, 0.76], [2.25, 3.7, 4.49], [4.04, 4.29, 6.82], [0.55, 5.51, 5.11], [3.42, 5.74, 3.05], [7.88, 8.34, 1.43], [2.57, 9.6, 6.8], [8.15, 4.74, 7.72], [5.29, 1.12, 10.51], [0.24, 6.26, 1.37], [2.06, 3.69, 8.55], [0.73, 1.62, 1.97], [5.83, 7.72, 3.18], [6.55, 4.78, 5.55], [8.1, 5.7, 1.87], [1.33, 9.21, 9.49], [2.81, 6.99, 8.15], [1.2, 1.04, 8.28], [3.06, 1.95, 6.54], [6.59, 0.65, 5.32], [2.63, 1.03, 3.77], [4.06, 4.68, 0.46], [7.42, 9.35, 6.66], [10.23, 8.62, 0.9], [1.17, 3.77, 0.54], [0.89, 9.9, 3.24], [9.01, 0.09, 4.36], [5.11, 9.34, 5.53], [8.48, 6.53, 5.25], [6.28, 2.66, 7.28], [8.08, 9.17, 9.48], [5.7, 6.74, 0.32], [4.84, 5.69, 8.87], [5.55, 9.42, 0.87], [8.82, 6.07, 10.32], [8.5, 7.26, 7.74], [9.82, 10.4, 7.78], [10.19, 8.62, 5.55], [3.38, 6.51, 5.58], [9.91, 0.37, 10.46], [5.81, 6.92, 6.98], [5.65, 0.89, 2.42], [4.76, 2.64, 4.6], [0.29, 3.14, 6.46], [9.76, 2.63, 8.53], [3.57, 2.96, 2.39], [1.45, 7.37, 3.83], [2.3, 7.99, 1.26], [0.11, 5.44, 8.58], [7.61, 2.35, 3.89], [4.2, 2.49, 8.83], [7.5, 1.9, 9.21], [3.78, 9.14, 9.54], [0.61, 0.67, 5.76], [6.59, 4.3, 10.39], [8.69, 1.9, 6.32], [9.7, 7.51, 3.16], [2.54, 0.03, 1.22], [5.59, 0.04, 7.86]], "Si": [[3.24, 2.54, 3.93], [8.05, 1.24, 4.98], [6.02, 0.28, 0.98], [3.28, 3.1, 7.66], [5.33, 5.3, 10.31], [1.65, 0.46, 2.54], [6.07, 10.25, 6.4]]}}, "density": {"method": "The volume that VASP's r²SCAN+rVV10 gave after the learned potential's quench.", "known_error": "It was 4% from the measured density (root mean square) in 45 oxide glasses and dense films.", "g_per_cm3": 3.7}, "thermal_conductivity": {"method": "Calculated by the harmonic theory of Allen and Feldman, in r²SCAN+rVV10 without spin, by our plane-wave PAW DFT code. That relaxed the cell's atoms again at its volume, to 0.003 eV/Å, and found its force constants by perturbation theory, at 500 eV and Γ. They were interpolated to 4×4×4 wavevectors, with the long-ranged forces of the Born charges. A mode's diffusivity sums its couplings to the others by the heat flux, and we gave that sum's delta function a Gaussian's standard deviation of 1.4 meV, which is four spacings of the lower half of the modes. The modes have Bose–Einstein statistics, and the structure is frozen at every temperature. Anharmonicity, the long free paths of sound waves, any electrons' heat and a film's interfaces are left out.", "known_error": "It usually reads low, and it failed its check on films. For about 55 bulk oxide glasses at room temperature, it gave a median 0.8 of the measured value, and 0.65 to 1.1 for eight in ten. About a quarter of those were measured as diffusivities, which we multiplied by our own heat capacities. For 19 oxide and nitride films the median was 0.8 too, but that range was 0.5 to 1.6, and it predicted the changes between one laboratory's films no better than assuming none. In–Zn and In–Ga–Zn oxides read 0.45 to 0.75, and no oxide of Hf or Zr could be checked. Other temperatures are nearly unchecked, and the cold values can be much lower still, as Si₃N₄'s was at 100 K.", "at_300_k_w_per_m_k": 0.983, "along_x_y_and_z_at_300_k_w_per_m_k": [0.986, 1.02, 0.943], "by_temperature_w_per_m_k": {"100 K": 0.411, "150 K": 0.62, "200 K": 0.779, "250 K": 0.897, "300 K": 0.983, "400 K": 1.09, "500 K": 1.16, "600 K": 1.2}}, "dielectric_response": {"method": "Perturbation theory in r²SCAN+rVV10 by our DFT code, on a shifted 2×2×2 mesh, with the ions' part from the harmonic modes at Γ. One soft mode can dominate that part in a cell.", "known_error": "These weren't themselves checked against measurements. In 356 oxide cells both constants were a median 2% above those of a method in VASP, whose static constant erred by about 25% against measured oxides. That one was 1.6 to 1.8 times too high for five of nine films with much La or Zr, and only 0.4 to 0.6 of the four highest measured constants, those of Nb₂O₅, SrTa₂O₆, LaLuO₃ and a bismuth borate.", "electronic_dielectric_constant": 2.97, "static_dielectric_constant": 10.0, "mean_born_charges_e": {"Al": 2.75, "La": 3.93, "O": -1.9, "Si": 3.22}}, "run_times": ["r²SCAN+rVV10 relaxation, perturbation theory with a field and Allen–Feldman sums in our DFT code (101 atoms): 416 s on 16 vCPUs (AMD EPYC)."]}